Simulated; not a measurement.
{"formula": "BaPd4SbAs2", "space_group": "P4/mmm", "property": "Mössbauer parameters", "of": {"nucleus": "121Sb"}, "method": {"name": "r²SCAN", "program": "dft", "known_error": "In our tests its isomer shifts missed 16 measured ones by 0.5 mm/s on average, and its quadrupole couplings missed 83 measured ones of various elements, three of them Sb's, by 10% in the median."}, "notes": ["The parameters are for atoms at rest. Velocities are for the γ ray of 37.13 keV. The coupling is eQVzz, for the ground level's tabulated quadrupole moment Q of −543 mb (Stone, IAEA, INDC(NDS)-0833, 2021).", "The isomer shift is against InSb, from the density at the nucleus by a straight line that is fitted to the measured shifts of 16 sites. In our tests that line put InSb itself at +0.47 mm/s, and not at zero. How well it ranks similar crystals hasn't been tested.", "Spin–orbit coupling is left out, which can move the gradients at and beside Sb. In our tests it moved some heavy elements' by next to nothing, and Bi's in Bi₂Se₃ by over half."], "structure": {"cell": {"a": 4.471, "c": 8.217}, "sites": [["Ba", "1a", 0, 0, 0], ["Pd", "4i", 0, 0.5, 0.3184], ["Sb", "1b", 0, 0, 0.5], ["As", "2h", 0.5, 0.5, 0.1648]], "relaxed_in": "r²SCAN", "starting_structure": "a calculated one from the Alexandria database"}, "values": {"sites": {"Sb": {"isomer_shift_mm_per_s": 1.36, "quadrupole_coupling_mm_per_s": -2.23, "Vzz_1e21_V_per_m2": 5.09, "asymmetry": 0, "Vzz_axis": "along c"}}}, "ground_state": {"method": "r²SCAN", "program": "dft", "energy_above_hull_meV_per_atom": 56, "magnetic_order": "none"}, "notes_on_the_results": {"notes": ["By Löwdin's projections, Sb's valence shell holds 1.57 s and 3.33 p electrons, of which the p orbital along the axis of Vzz holds 1.07 electrons, and the two across it 1.13 each on average. These counts move charge from anions to cations, so they compare only between sites with like neighbours, and to about 0.03 electron. In our tests an imbalance of under 0.2 electron followed the gradient poorly. In a few test crystals an s electron was worth about −19 mm/s of shift, and a p electron +1."]}, "run_times": {"this_property": ["r²SCAN single point with electric field gradients (8 atoms, 2,268 k-points): 12 s on 16 vCPUs (AMD EPYC).", "r²SCAN single point with electric field gradients (8 atoms, 1,152 k-points): 25 s on 4 vCPUs (AMD EPYC).", "r²SCAN single point (8 atoms, 512 k-points): 19 s on 4 vCPUs (AMD EPYC).", "Together these used 6.1 vCPU-minutes."]}}